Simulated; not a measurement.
{"property": "formation energy and charge levels of a defect in a 2D semiconductor or insulator", "host": "monolayer MoS₂ (2H)", "formula": "MoS2", "defect": "Nb on a site of Mo beside P on a site of S", "symbol": "Nb_Mo–P_S", "series": ["Atoms on a site of Mo, beside P on a site of S, in monolayer MoS₂, with what is put in changing", "Monolayers with Nb on the site of a cation beside P on the site of an anion, with the host changing"], "method": "Plane-wave PAW DFT in our DFT code, on a free-standing monolayer that repeats only in its plane, with no symmetry and no vibrations. r²SCAN+rVV10 made 59 rough relaxations in a cell of 48 sites at one k-point, from different sites, remade bonds, random moves and net spins, and from the lowest neutral shapes among 120 relaxations in the learned potential PET-MAD and in another. r²SCAN+rVV10 relaxed the lowest few at each charge in the main cell of 108 sites at Γ, and HSE06, which has no dispersion here, relaxed the lowest few of those, and each charge's shape at the next. r²SCAN+rVV10 also tried HSE06's lowest. rev-vdW-DF2 relaxed only r²SCAN+rVV10's lowest, or failing that HSE06's. Each of these three functionals has its own lattice, which is held. Forces were brought under 0.025 eV/Å. The charges from −2 to +2 were tried. The screened hybrid is a single point on HSE06's structure. It is r²SCAN with a share of exact exchange that follows the sheet's calculated screening, from 6% at short range to 100% at long range. Spin–orbit coupling is only in the values that name it, which are single points with any moment along the normal. Each listed charge's lowest state in the main cell was tested by our DFT code's search for lower electronic states. A charged cell is corrected to a lone defect by our own form of the dielectric-slab correction (after Komsa and others, Phys. Rev. X 4, 031044), with r²SCAN+rVV10's static polarisabilities and the far atoms' potentials.", "lab_check_and_known_error": "This kind missed its lab check for levels, sites and ionisation energies, and passed it for the type of doping. The levels were measured by tunnelling in Mo and W dichalcogenides on substrates, while these sheets are free, and are themselves uncertain by 0.1 to 0.35 eV. With spin–orbit shifts added, HSE06's one-electron levels missed 21 measured depths by 0.30 eV on average (14% of the gap, against a mark of 10%), mostly by being shallower, and ordered 87% of clearly different pairs rightly. Its charge transition levels missed 12 by 0.29 eV (15%), the screened hybrid's by 0.27 (14%), and both ordered only 55% rightly. HSE06 had the measured type of doping in 24 of 26 cases, and the site, shape or spin in 10 of 14, some of them measured on thicker crystals, and two hosts' ionisation energies missed by 3% on average. Before doubtful measurements were set aside those were 25 of 29, 10 of 15 and, for three hosts, 6%. No formation energy was checked against a measurement. In r²SCAN+rVV10, and mostly in Mo and W dichalcogenides, a cell about twice as large moved formation energies and levels by 0.02 eV on average (under 1% of the mean energy or gap), though a shallow carrier's can move by 0.2. In that functional VASP repeated 49 formation energies to 0.02 eV on average (0.7% of their mean size), and 99 levels to under 0.01 eV (0.3% of the gap). In 59 cases from across this kind, a search with three times the starts found an HSE06 state that was over 0.1 eV lower (4% of a typical gap) at 10 of 195 charges, by up to 0.85 eV, though at none in a Mo or W dichalcogenide.", "definitions": "A defect counts as named while its guests stay near their sites and no other atom leaves its own by most of a bond. Other defects of the same atoms, such as swaps, weren't searched in full. Charge transition levels are thermodynamic, between the lowest shapes and spins found at each charge, and include the weakly screened energy of charging a sheet in vacuum. Of the band gaps, only the screened hybrid's and G₀W₀'s have that energy too, so a level just beyond another method's edge (a negative depth) can be inside a free sheet's gap. The screened hybrid's depths can be a few tenths of an eV too large, as its gap is mostly wider than G₀W₀'s and lacks spin–orbit coupling. A substrate or a dielectric would narrow the gap, and make donors and acceptors shallower. A carrier spreads over the cell if its mean weight on the outer half of the atoms is over 60% of that on all. A charge that is only such a carrier isn't counted, and a method that doesn't hold a charge has no value for its levels. A defect that is positive at mid-gap acts as a donor, and one that is negative as an acceptor, while a neutral one may still be a deep trap. There two charges are given where a level lies within 0.1 eV, and a neutral defect's spread carrier counts as given up. The screening length is 2π times the in-plane polarisability. One-electron levels are Kohn–Sham eigenvalues above that method's valence band, aligned by the far atoms with no charge correction. They're among the ten bands on either side of the last filled one, less those that spread over the cell. Without spin or spin–orbit coupling each holds two electrons. HSE06's solid reservoirs have r²SCAN+rVV10's cells, which are scaled to its own minimum unless they hold layers, chains or molecules. In a limit that is rich in one of the host's elements, the monolayer sets the other's, and no further compound is considered. A method in which the monolayer is unstable against its elements has no such limits. Heights count from the bent sheet, and nearest atoms are in Å from the defect's middle, with z along the normal. Moments are Hirshfeld's. A small v is a vacancy.", "notes": ["Nb_Mo–P_S(+1) has opposed moments in HSE06, which favours them, so it may be a broken-symmetry stand-in for the true spin state.", "Nb_Mo–P_S(0) has opposed moments in HSE06, which favours them, so it may be a broken-symmetry stand-in for the true spin state. Its largest moment is 0.3 μB there, and 0.0 in r²SCAN+rVV10.", "At the charge +2, HSE06 didn't hold a further hole at the defect.", "At the charge +1, r²SCAN+rVV10's lowest state spreads a carrier over the cell, and the one that would count has an excited spin, higher than HSE06's, so that method's values and those of the runs that start from it are left out."], "host_values": {"lattice_constants_Å": {"HSE06": [3.15], "r²SCAN+rVV10": [3.172], "rev-vdW-DF2": [3.17]}, "bonds_in_HSE06_Å": {"Mo–S": [2.39]}, "band_gap_eV": {"HSE06": 2.22, "screened hybrid": 2.75, "r²SCAN+rVV10": 1.77, "rev-vdW-DF2": 1.73, "r²SCAN+rVV10 with spin–orbit coupling": 1.73, "G₀W₀ from r²SCAN, on HSE06's structure": 2.49}, "valence_band_from_the_vacuum_eV": {"HSE06": -6.38, "screened hybrid": -6.66, "r²SCAN+rVV10": -6.16, "rev-vdW-DF2": -6.16, "r²SCAN+rVV10 with spin–orbit coupling": -6.12}, "static_screening_length_in_r²SCAN+rVV10_Å": 42.2, "formation_energy_eV_per_formula_unit": {"HSE06": -2.92, "r²SCAN+rVV10": -2.78, "rev-vdW-DF2": -2.68}}, "formation_energy_when_neutral_eV": {"from bcc Nb, black P, bcc Mo and α-S": {"HSE06": 1.79, "r²SCAN+rVV10": 1.72, "rev-vdW-DF2": 1.77}, "on the two limits": "They are lower bounds, since a guest's own compounds with the host's elements may form first, which can raise them by several eV.", "Mo-rich, with Nb from bcc Nb and P from black P": {"HSE06": 0.33, "r²SCAN+rVV10": 0.33, "rev-vdW-DF2": 0.43}, "S-rich, with Nb from bcc Nb and P from black P": {"HSE06": -1.13, "r²SCAN+rVV10": -1.06, "rev-vdW-DF2": -0.91}}, "energy_to_part_it_into_its_two_neutral_defects_eV": {"HSE06": -0.04, "r²SCAN+rVV10": -0.03, "rev-vdW-DF2": 0.03}, "charge_with_the_Fermi_level_at_mid_gap": {"HSE06": "-1", "screened hybrid": "-1"}, "charges_stable_within_the_gap": {"HSE06": [0, -1, -2], "screened hybrid": [1, 0, -1, -2]}, "charge_transition_levels": [{"transition": "(+1/0)", "from_the_vacuum_eV": {"HSE06": -6.53, "screened hybrid": -6.51}, "above_the_valence_band_eV": {"HSE06": -0.16, "screened hybrid": 0.15}, "below_the_conduction_band_eV": {"HSE06": 2.38, "screened hybrid": 2.61}}, {"transition": "(0/-1)", "from_the_vacuum_eV": {"HSE06": -5.66, "screened hybrid": -5.65, "r²SCAN+rVV10": -5.56, "rev-vdW-DF2": -5.56, "r²SCAN+rVV10 with spin–orbit coupling": -5.55}, "above_the_valence_band_eV": {"HSE06": 0.72, "screened hybrid": 1.01, "r²SCAN+rVV10": 0.6, "rev-vdW-DF2": 0.6, "r²SCAN+rVV10 with spin–orbit coupling": 0.57}, "below_the_conduction_band_eV": {"HSE06": 1.5, "screened hybrid": 1.74, "r²SCAN+rVV10": 1.17, "rev-vdW-DF2": 1.13, "r²SCAN+rVV10 with spin–orbit coupling": 1.16}}, {"transition": "(-1/-2)", "from_the_vacuum_eV": {"HSE06": -4.5, "screened hybrid": -4.49, "r²SCAN+rVV10": -4.47, "rev-vdW-DF2": -4.53, "r²SCAN+rVV10 with spin–orbit coupling": -4.47}, "above_the_valence_band_eV": {"HSE06": 1.87, "screened hybrid": 2.17, "r²SCAN+rVV10": 1.69, "rev-vdW-DF2": 1.63, "r²SCAN+rVV10 with spin–orbit coupling": 1.66}, "below_the_conduction_band_eV": {"HSE06": 0.35, "screened hybrid": 0.59, "r²SCAN+rVV10": 0.08, "rev-vdW-DF2": 0.1, "r²SCAN+rVV10 with spin–orbit coupling": 0.07}}], "agreement_of_the_methods": "HSE06, r²SCAN+rVV10 and rev-vdW-DF2 agree on the sign of the formation energy from the elements, and span 0.07 eV, or 4% of the largest. HSE06 and screened hybrid agree on its charge at mid-gap. From the vacuum, the 2 functionals' (+1/0) levels span 0.02 eV, or 1% of HSE06's gap. From the vacuum, the 4 functionals' (0/-1) levels span 0.10 eV, or 5% of HSE06's gap. From the vacuum, the 4 functionals' (-1/-2) levels span 0.06 eV, or 3% of HSE06's gap.", "states": [{"charge": 1, "method": "HSE06", "net_spin_μB": 1, "structure": "One Nb lies 0.07 Å sideways from a site of Mo, with 1 P at 2.43 Å, 5 S at 2.43 (×4) and 2.48 Å and 6 Mo at 3.12 (×2), 3.21 (×2) and 3.30 (×2) Å. One P lies 0.09 Å inwards and 0.07 Å sideways from a site of S, with 2 Mo at 2.35 Å and 1 Nb at 2.43 Å. The two sites are 2.38 Å apart. The Nb and the P are 2.43 Å apart.", "largest_moments_μB": ["P -0.37", "Mo 0.23", "Mo 0.23", "Nb 0.19", "Mo 0.18", "Mo 0.18"], "Bader_charges_e": ["Nb +1.68", "P -0.44"], "one_electron_levels_in_the_gap_eV": {"HSE06": ["0.70: up, empty, 38% on P, 29% on Mo, 24% on S, 9% on Nb", "0.35: down, empty, 63% on Mo, 27% on S, 7% on Nb", "0.55: down, empty, 45% on Mo, 31% on S, 16% on Nb, 7% on P"]}, "charge_correction_eV": 0.75, "nearest_atoms": ["Nb 0.00 -0.98 0.04", "P 0.00 0.98 1.48", "Mo 1.59 1.91 0.01", "Mo -1.60 1.91 0.02", "S 0.00 0.96 -1.51", "S 1.65 -1.87 1.58", "S -1.65 -1.87 1.58", "S 1.64 -1.85 -1.54", "S -1.64 -1.85 -1.54", "Mo 1.59 -3.67 0.02", "Mo -1.59 -3.67 0.02", "S 1.59 3.71 1.57", "S -1.59 3.71 1.57", "S 3.16 0.91 1.55", "S -3.16 0.91 1.56", "Mo 3.21 -0.93 0.03", "Mo -3.21 -0.93 0.03"], "next_states_found": [{"higher_by_eV": {"HSE06": 0.07}, "net_spin_μB": 3, "structure": "One Nb lies on a site of Mo, with 1 P at 2.44 Å, 5 S at 2.45 Å and 6 Mo at 3.20 Å. One P lies 0.07 Å sideways from a site of S, with 2 Mo at 2.41 Å and 1 Nb at 2.44 Å. The two sites are 2.39 Å apart. The Nb and the P are 2.44 Å apart."}]}, {"charge": 0, "method": "HSE06", "net_spin_μB": 0, "structure": "One Nb lies 0.07 Å sideways from a site of Mo, with 5 S at 2.42 (×2), 2.45 (×2) and 2.48 Å, 1 P at 2.44 Å and 6 Mo at 3.12, 3.16 (×2), 3.24 (×2) and 3.28 Å. One P lies 0.07 Å inwards and 0.07 Å sideways from a site of S, with 2 Mo at 2.35 Å and 1 Nb at 2.44 Å. The two sites are 2.39 Å apart. The Nb and the P are 2.44 Å apart.", "largest_moments_μB": ["P -0.31", "Mo 0.23", "Mo 0.14", "Mo -0.07", "Nb 0.07"], "Bader_charges_e": ["Nb +1.67", "P -0.46"], "one_electron_levels_in_the_gap_eV": {"HSE06": ["0.77: up, empty, 34% on P, 31% on Mo, 25% on S, 10% on Nb", "0.61: down, empty, 47% on Mo, 30% on S, 15% on Nb, 8% on P"], "r²SCAN+rVV10 with spin–orbit coupling": ["0.26 (×2): empty"]}, "nearest_atoms": ["Nb 0.02 -0.98 0.03", "P -0.02 0.98 1.49", "Mo -1.59 1.89 0.01", "Mo 1.58 1.85 0.01", "S 1.63 -1.88 1.58", "S -0.01 0.95 -1.53", "S 1.62 -1.86 -1.56", "S -1.65 -1.85 -1.54", "S -1.65 -1.87 1.56", "Mo 1.58 -3.68 0.00", "S 1.57 3.68 1.55", "S -1.59 3.70 1.56", "Mo -1.61 -3.68 0.01", "S -3.17 0.90 1.55", "Mo 3.18 -0.92 0.02", "S 3.15 0.90 1.56", "Mo -3.22 -0.94 0.02"], "next_states_found": [{"higher_by_eV": {"HSE06": 0.07}, "net_spin_μB": 2, "structure": "One Nb lies on a site of Mo, with 5 S at 2.44 Å, 1 P at 2.46 Å and 6 Mo at 3.16 (×2), 3.18 (×2) and 3.22 (×2) Å. One P lies 0.09 Å sideways from a site of S, with 2 Mo at 2.39 Å and 1 Nb at 2.46 Å. The two sites are 2.38 Å apart. The Nb and the P are 2.46 Å apart."}]}, {"charge": -1, "method": "HSE06", "net_spin_μB": 1, "structure": "One Nb lies on a site of Mo, with 5 S at 2.44 (×4) and 2.46 Å, 1 P at 2.47 Å and 6 Mo at 3.16 (×2), 3.18 (×2) and 3.21 (×2) Å. One P lies 0.08 Å sideways from a site of S, with 2 Mo at 2.38 Å and 1 Nb at 2.47 Å. The two sites are 2.39 Å apart. The Nb and the P are 2.46 Å apart.", "largest_moments_μB": ["P 0.32", "Nb 0.21", "Mo 0.12", "Mo 0.12"], "Bader_charges_e": ["Nb +1.65", "P -0.49"], "one_electron_levels_in_the_gap_eV": {"HSE06": ["0.12: up, filled, 58% on Mo, 30% on S, 6% on Nb, 5% on P", "0.17: up, filled, 54% on Mo, 28% on S, 11% on Nb, 7% on P", "0.17 (×2): down, filled, 65% on Mo, 26% on S, 5% on Nb", "1.00: down, empty, 32% on Mo, 27% on P, 25% on S, 15% on Nb"], "r²SCAN+rVV10 with spin–orbit coupling": ["0.01: filled", "0.06: filled", "0.14: filled", "0.18 (×2): filled", "0.58: empty"]}, "charge_correction_eV": 0.76, "nearest_atoms": ["Nb 0.00 -0.96 0.01", "P 0.00 0.96 1.55", "Mo -1.58 1.83 -0.01", "Mo 1.58 1.83 -0.01", "S 1.62 -1.88 1.56", "S -1.62 -1.88 1.57", "S 0.00 0.92 -1.56", "S -1.63 -1.87 -1.56", "S 1.62 -1.87 -1.56", "S -1.57 3.64 1.55", "S 1.57 3.64 1.55", "S 3.15 0.88 1.54", "S -3.15 0.88 1.55", "Mo 1.59 -3.69 0.00", "Mo -1.59 -3.69 0.00", "Mo 3.18 -0.94 0.01", "Mo -3.18 -0.94 0.01"]}, {"charge": -2, "method": "HSE06", "net_spin_μB": 0, "structure": "One Nb lies on a site of Mo, with 5 S at 2.44 Å, 1 P at 2.48 Å and 6 Mo at 3.17 (×4) and 3.18 (×2) Å. One P lies 0.08 Å outwards and 0.05 Å sideways from a site of S, with 2 Mo at 2.44 Å and 1 Nb at 2.48 Å. The two sites are 2.39 Å apart. The Nb and the P are 2.48 Å apart.", "Bader_charges_e": ["Nb +1.63", "P -0.57"], "one_electron_levels_in_the_gap_eV": {"HSE06": ["0.30: filled, 64% on Mo, 27% on S, 5% on Nb", "0.34: filled, 54% on Mo, 29% on S, 10% on P, 7% on Nb", "0.55: filled, 35% on Mo, 26% on S, 23% on P, 17% on Nb"], "r²SCAN+rVV10 with spin–orbit coupling": ["0.01 (×2): filled", "0.23 (×2): filled", "0.33 (×2): filled", "0.54 (×2): filled"]}, "charge_correction_eV": 3.1, "nearest_atoms": ["Nb 0.00 -0.93 -0.02", "P 0.00 0.93 1.62", "Mo 1.58 1.81 -0.02", "Mo -1.58 1.81 -0.02", "S 1.60 -1.86 1.56", "S -1.60 -1.86 1.56", "S 0.00 0.93 -1.59", "S 1.62 -1.88 -1.58", "S -1.62 -1.88 -1.58", "S -1.57 3.61 1.54", "S 1.57 3.61 1.54", "S 3.13 0.88 1.53", "S -3.13 0.88 1.53", "Mo 1.59 -3.69 -0.01", "Mo 3.17 -0.95 -0.01", "Mo -3.17 -0.95 -0.01", "Mo -1.59 -3.69 -0.01"]}], "run_times": ["r²SCAN+rVV10 single point in our DFT code (48 atoms): 16 s on 4 vCPUs (AMD EPYC).", "r²SCAN+rVV10 rough relaxations of the search, up to eight in turn, in our DFT code, 14 runs (48 atoms): 47 to 1,610 s each on 4 vCPUs (AMD EPYC 9755).", "relaxations with a learned potential, and not DFT (48 atoms): 4 s on one shared H100.", "relaxations with the learned potential PET-MAD, and not DFT (48 atoms): 87 s on 16 vCPUs (AMD EPYC).", "r²SCAN+rVV10 single point in our DFT code, 6 runs (108 atoms): 25 to 108 s each on 16 vCPUs (AMD EPYC, AMD EPYC 9755).", "r²SCAN+rVV10 relaxation in our DFT code, 8 runs (108 atoms): 53 to 237 s each on 16 vCPUs (AMD EPYC 9755, Intel Xeon 6975P-C).", "HSE06 single point in our DFT code (108 atoms): 13 s on one H200.", "HSE06 relaxation in our DFT code, 9 runs (108 atoms): 12 to 49 s each on one H100.", "HSE06 search for a lower electronic state in our DFT code, 4 runs (108 atoms): 33 to 41 s each on one H100.", "r²SCAN+rVV10 search for a lower electronic state in our DFT code, 4 runs (108 atoms): 282 to 745 s each on 16 vCPUs (AMD EPYC 9755, Intel Xeon 6975P-C, Intel Xeon Platinum 8488C).", "screened hybrid single point in our DFT code (108 atoms): 22 s on one H200.", "screened hybrid single point with a search for a lower electronic state in our DFT code, 4 runs (108 atoms): 33 to 100 s each on one H100.", "rev-vdW-DF2 single point in our DFT code (108 atoms): 21 s on 16 vCPUs (AMD EPYC).", "rev-vdW-DF2 relaxation with a search for a lower electronic state in our DFT code, 4 runs (108 atoms): 78 to 232 s each on 16 vCPUs (AMD EPYC 9755, Intel Xeon Platinum 8124M).", "r²SCAN+rVV10 spin–orbit single point in our DFT code (108 atoms): 10 s on one H200.", "r²SCAN+rVV10 spin–orbit single point with a search for a lower electronic state in our DFT code, 4 runs (108 atoms): 16 to 49 s each on one H100."]}